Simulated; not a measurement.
{"formula": "Mg2ScNpN4", "space_group": "P2/m", "property": "refractive index and optical absorption", "method": {"name": "r²SCAN by independent particles, moved to HSE06's gap, without excitons, local fields, phonons or spin–orbit coupling", "program": "dft", "known_error": "In our test on PbTe, whose gap spin–orbit coupling nearly closes, this method falsely made it a solar cell of 28% efficiency."}, "notes": ["Spin–orbit coupling, which is left out, splits a partly filled f shell, and may change the gap and this spectrum markedly.", "The onsets share the error of HSE06's gap. We have no test on such magnets, and in our tests on four magnetic dioxides of actinides HSE06 missed the measured gap by 0.3 eV on average.", "Coordinates of k are in the reciprocal axes of the conventional cell.", "The remaining notes are on the crystal's structure and ground state.", "A partly filled 5f shell has several states in r²SCAN, and a calculation can end in one that is up to 0.1 eV per atom above the lowest, with another gap and another ranking of the magnetic orders.", "The ground state's moments on neptunium are the spins alone, without the orbital moments that spin–orbit coupling brings. The real moments on neptunium, and their order, may be quite different, or they may vanish.", "r²SCAN puts the filled 5f levels of neptunium too high and the empty ones too low, so the real gap may be much wider than r²SCAN's.", "With spin–orbit coupling a gap in r²SCAN is usually too narrow, so it needn't be nearer the real one than the gap without.", "r²SCAN can choose the wrong magnetic order, or give one to a crystal that really has none."], "caution": "Some of these results are doubtful; see the notes after them.", "structure": {"cell": {"a": 5.418, "b": 3.311, "c": 5.583, "beta": 108.03}, "sites": [["Mg", "1a", 0, 0, 0], ["Mg", "1f", 0, 0.5, 0.5], ["Sc", "1e", 0.5, 0.5, 0], ["Np", "1g", 0.5, 0, 0.5], ["N", "2m", 0.2689, 0, 0.7455], ["N", "2n", 0.2527, 0.5, 0.2471]], "relaxed_in": "r²SCAN", "starting_structure": "a calculated one from the Alexandria database"}, "values": {"refractive_index_at_long_wavelengths": 2.67, "electronic_permittivity": 7.14, "refractive_index_at_589_nm": 3.03, "refractive_index_at_589_nm_by_polarisation": {"at 33° from a": 2.56, "at 15° from c": 2.98, "along b": 3.48}, "birefringence_at_long_wavelengths": 0.437, "birefringence_at_589_nm": 0.926, "abbe_number": null, "onset_of_direct_absorption_at_1_per_μm_eV": 2.36, "onset_above_band_gap_eV": 0.15, "onset_of_direct_absorption_at_10_per_μm_eV": 2.41, "direct_absorption_at_589_nm_per_μm": 0, "efficiency_of_an_ideal_solar_cell_0.5_μm_thick_by_direct_absorption_percent": 14.1}, "ground_state": {"method": "r²SCAN", "program": "dft", "energy_above_hull_meV_per_atom": 51, "magnetic_order": "ferromagnetic", "kind_of_order_is_decided_in_this_method": false}, "notes_on_the_results": {"notes": ["Spin–orbit coupling takes much of r²SCAN's gap, so this spectrum, which lacks it, may be far from the real one.", "Every transition is moved up by 1.49 eV, which makes the least direct gap 2.36 eV, as in HSE06. The band gap in HSE06 is 2.21 eV, and without phonons nothing is absorbed between the two.", "The transition across r²SCAN's least direct gap, at a point near k = (0, 0.12, 0), is weak: its Kane energy 2|p|²/m is 0.21 eV, as a mean over polarisations. No transition at that point up to 3.0 eV higher has a mean Kane energy of 1 eV. But absorption is strong just above that gap, so the transition across the least direct gap doesn't describe the edge.", "Some polarisation reaches 1 per μm at 2.36 eV, and at 2.44 eV all of them do, a spread of 0.09 eV. The first polarisation lies along b and the last nearly perpendicular to the ab plane, 90° apart.", "Up to 9 eV, the mean ε₂, smoothed by 0.1 eV, has peaks of 5.7 at 2.6 eV and 7.8 at 6.1 eV.", "The mean index rises by 0.3330 from 656 to 486 nm, for an Abbe number of 6.1, which doesn't count, since the crystal absorbs at or near those wavelengths.", "Sunlight (AM1.5G) offers 10.5 mA/cm² above the band gap of 2.21 eV, of which a film 500 nm thick on a mirror, with no reflection at its front, absorbs 8.1 by direct transitions. With only the radiative loss of a perfect absorber with that gap, a film's efficiency would be 14.1%. That is as uncertain as the absorption near the edge.", "The shift exceeds the gap that it corrects, so the strength of the absorption near the edge is uncertain. Where that absorption is strong, the index is uncertain too, even at long wavelengths. In a magnet one shift for all transitions is crude, and those within an ion's own shell, which colour many such crystals, are missing. With Np, spin–orbit coupling could lower the edge by anything from almost nothing to about 1.2 eV, and no value from this spectrum is corrected for that. If p, d or f levels of Np form a band edge, spin–orbit coupling mixes them, which can brighten a weak or forbidden transition, though not one that parity forbids, and can shrink the spread between polarisations. r²SCAN misplaces the f levels of Np, so the transitions from or to them are unreliable.", "The remaining notes are on the crystal's structure and ground state.", "The magnetic order is undecided, since the lowest states are too close to rank with confidence.", "The gap depends on the order: in r²SCAN and on the same k-points, another state, with opposed spins and no net moment, has a gap that is 0.11 eV wider."]}, "run_times": {"this_property": ["HSE06 single point with band energies, 2 runs (8 atoms, 80 k-points, bands at 7 k-points, spin-polarised): 2.0 to 3.4 min each on 16 vCPUs (Intel Xeon).", "PBEsol+U single point, 2 runs (8 atoms, 45 k-points, spin-polarised): 12 to 17 s each on 4 vCPUs (Intel Xeon).", "PBEsol+U search for the lowest filling of the orbitals (8 atoms, 45 k-points, spin-polarised, light settings): 42 s on 4 vCPUs (Intel Xeon).", "r²SCAN single point with independent-particle optics, 2 runs (8 atoms, 480 k-points, spin-polarised): 39 s (1 k-point for the optics, 28 empty bands) and 3.2 min (40 empty bands, k·p interpolation between the k-points) on 16 vCPUs (Intel Xeon).", "Together these used 2.5 vCPU-hours."]}}